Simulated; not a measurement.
{"formula": "RbSc3F10", "space_group": "Pmma", "property": "lattice thermal conductivity", "of": {"temperature_K": 300}, "method": {"name": "harmonic phonons by finite displacements in r²SCAN", "program": "Our DFT code for the forces and phonopy 4.13 for the interpolation, with our own scripts for the force constants and sums", "known_error": "In our tests of r²SCAN, 11 of 136 crystals with a measured structure had an imaginary mode, and in 7 crystals whose lowest mode was at 20i to 73i cm⁻¹, VASP's lay within 9 cm⁻¹ of it."}, "notes": ["Wavevectors q are in the reciprocal axes of the conventional cell.", "The remaining notes are on the crystal's structure and ground state.", "The gap of a halide in r²SCAN is typically 25 to 35% too narrow, by our tests."], "values": {"conductivity_W_per_m_K": null}, "structure": {"cell": {"a": 7.921, "b": 7.587, "c": 6.605}, "sites": [["Rb", "2e", 0.25, 0, 0.0145], ["Sc", "2b", 0, 0.5, 0], ["Sc", "4h", 0, 0.2299, 0.5], ["F", "2d", 0, 0.5, 0.5], ["F", "2f", 0.25, 0.5, 0.0745], ["F", "4i", 0.0215, 0, 0.677], ["F", "4k", 0.25, 0.2193, 0.4381], ["F", "8l", 0.0467, 0.3044, 0.8024]], "relaxed_in": "r²SCAN", "starting_structure": "a calculated one from the Materials Cloud three-dimensional crystals database, as copied in the data set Massive Atomic Diversity"}, "ground_state": {"method": "r²SCAN", "program": "our DFT code", "energy_above_hull_meV_per_atom": 2, "magnetic_order": "none"}, "notes_on_the_results": {"notes": ["No conductivity was calculated, since the Boltzmann equation needs every phonon to be real.", "There are imaginary modes at 2 of the 8 wavevectors that were calculated. The lowest calculated mode is 18i cm⁻¹ at q = (0, 1/2, 0). It has 71% of its kinetic energy on F and 29% on Sc, and moves the atoms mostly along a. F moves furthest. So the crystal would probably distort at 0 K, unless zero-point motion prevents it. Heat can make such a structure stable, which harmonic phonons can't show."]}, "run_times": {"this_property": ["Our DFT code, r²SCAN single point (28 atoms, 32 k-points): 25 s on 4 vCPUs (AMD EPYC).", "Our DFT code, r²SCAN single point, 118 runs: from 8 s (28 atoms, 32 k-points) to 32 s (56 atoms, 16 k-points) on 16 vCPUs (AMD EPYC), summing to 36 min.", "Our DFT code, r²SCAN DFPT permittivity and Born charges with their ground state (28 atoms, 36 k-points, further k-points of its own for the field's response): 34 s on 16 vCPUs (AMD EPYC).", "phonopy, phonon spectrum and thermal properties from given force constants (28 atoms): 6 s on 4 vCPUs (AMD EPYC).", "phonopy, phonon density of states from given force constants (28 atoms): 2 s on 4 vCPUs (AMD EPYC).", "Together these used 9.8 vCPU-hours."]}}